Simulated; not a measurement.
{"formula": "AuSeCl7", "space_group": "P2_1/c", "property": "Bader charges", "method": {"name": "r²SCAN+rVV10, with Bader's analysis of the density", "program": "our DFT code", "known_error": "In our tests on over 100 crystals, our DFT code's and VASP's mean charges of an element differed by 0.01 e in the median, and by about 0.3 e at most, in perchlorates, where our DFT code's match a calculation with all the electrons."}, "notes": ["Sites are numbered by element in the order of the structure's list, and are given only where an element's atoms differ by 0.05 e or more.", "A Bader charge is not an oxidation state: in a salt it's usually smaller, and in an alloy it also counts how the atoms share the space.", "Our own script averages the atoms' charges, and gives any maximum of the density on a bond between two like atoms of a non-metal or metalloid to those atoms.", "The values leave out spin–orbit coupling."], "caution": "The crystal's structure or ground state is in some doubt; see the notes after the results.", "structure": {"cell": {"a": 8.317, "b": 9.969, "c": 12.173, "beta": 108.53}, "sites": [["Au", "4e", 0.2225, 0.0799, 0.0538], ["Se", "4e", 0.243, 0.7053, 0.9971], ["Cl", "4e", 0.0634, 0.248, 0.4465], ["Cl", "4e", 0.1069, 0.5887, 0.8458], ["Cl", "4e", 0.18, 0.5402, 0.3831], ["Cl", "4e", 0.2701, 0.2014, 0.2198], ["Cl", "4e", 0.2849, 0.552, 0.1303], ["Cl", "4e", 0.3854, 0.5905, 0.6605], ["Cl", "4e", 0.4901, 0.692, 0.9705]], "relaxed_in": "r²SCAN+rVV10", "starting_structure": "a measured one from the Crystallography Open Database"}, "values": {"mean_charges_e": {"Au": 0.84, "Se": 1.32, "Cl": -0.31}, "charges_of_unlike_sites_e": {"Cl1": -0.35, "Cl2": -0.25, "Cl3": -0.37, "Cl4": -0.34, "Cl5": -0.25, "Cl6": -0.33, "Cl7": -0.27}, "mean_basin_volumes_Å3": {"Au": 20.4, "Se": 14.6, "Cl": 29.1}}, "ground_state": {"method": "r²SCAN+rVV10", "program": "our DFT code", "energy_above_hull_meV_per_atom": 0, "magnetic_order": "none"}, "notes_on_the_results": {"notes": ["The remaining notes are on the crystal's structure and ground state.", "Learned potentials relaxed some other structures of this formula and put them higher, and DFT didn't calculate them, so one may still be lower.", "In our tests on crystals of molecules, so narrow a gap in r²SCAN+rVV10 was typically 25 to 40% narrower than HSE06's."]}, "run_times": {"this_property": ["Our DFT code, r²SCAN+rVV10 single point with Bader charges (36 atoms, 54 k-points): 69 s on 16 vCPUs (Intel Xeon)."]}}